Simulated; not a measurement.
{"formula": "Sr2ZrSe4", "space_group": "Pbam", "property": "effective masses", "method": {"name": "r²SCAN+rVV10 without spin–orbit coupling or phonons, as the bare bands' conductivity masses, averaged over each edge's carriers at 300 K", "program": "The DFT code and BoltzTraP2 26.3.1", "known_error": "In our tests against HSE06 with spin–orbit coupling, r²SCAN's mean masses were 8% off for the electrons of 12 semiconductors and 13% off for the holes of nine, which were mostly too light."}, "notes": ["A carrier's mass is the harmonic mean over directions.", "The distance to the next band is the least at one k-point, among the states within 0.1 eV of the edge.", "The remaining notes are on the crystal's structure and ground state.", "The gap in r²SCAN+rVV10 is typically 20 to 30% too narrow, by our tests."], "values": {"electron_mass_mₑ": 0.76, "electron_masses_by_direction_mₑ": {"along c": 0.3, "along a": 2.2, "along b": 7.0}, "electron_density_of_states_mass_mₑ": 1.4, "effective_density_of_conduction_states_at_300_K_per_cm3": 4e+19, "conduction_bottom_at": "Γ", "distance_to_the_next_conduction_band_eV": 0.0, "hole_mass_mₑ": 0.66, "hole_masses_by_direction_mₑ": {"along b": 0.47, "along c": 0.59, "along a": 1.3}, "hole_density_of_states_mass_mₑ": 0.65, "effective_density_of_valence_states_at_300_K_per_cm3": 1.3e+19, "valence_top_at": "Γ", "distance_to_the_next_valence_band_eV": 0.29}, "structure": {"cell": {"a": 7.644, "b": 12.367, "c": 4.166}, "sites": [["Sr", "4g", 0.0935, 0.319, 0], ["Zr", "2b", 0, 0, 0.5], ["Se", "4g", 0.2254, 0.0508, 0], ["Se", "4h", 0.1215, 0.7995, 0.5]], "relaxed_in": "r²SCAN+rVV10", "starting_structure": "a calculated one from the Alexandria database"}, "ground_state": {"method": "r²SCAN+rVV10", "program": "dft", "energy_above_hull_meV_per_atom": 34, "magnetic_order": "none"}, "run_times": {"this_property": ["r²SCAN+rVV10 single point with band energies, 6 runs (14 atoms, 30 k-points): from 11 s (bands at 36 k-points) to 33 s (bands at 250 k-points) on 16 vCPUs (AMD EPYC), summing to 2.5 min.", "BoltzTraP2, band interpolation and Boltzmann transport (14 atoms, 5 bands, 611 irreducible k-points): 14 s on 4 vCPUs (AMD EPYC).", "Together these used 41 vCPU-minutes."]}}